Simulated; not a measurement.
{"formula": "MgBeSn2As4", "space_group": "I-4", "property": "point defect", "of": {"defect": "Mg on Be's site"}, "method": {"name": "r²SCAN+rVV10 supercell at one k-point, searched from several starting structures in PBEsol, corrected for its size, and set against HSE06's band edges", "program": "VASP 6.6.1, with our DFT code for the band edges and the permittivity, and pydefect 0.10.1 for the correction"}, "notes": ["Charges from +2 to −2 were calculated, in a supercell of 48 atoms whose images lie 10.9 Å apart. There, at one mean-value k-point, away from Γ, VASP relaxed 16 defect structures with PBEsol, and then, with r²SCAN+rVV10, the best at each charge that the defect held. A relaxation stops, often at its first step in the second functional, once it is predicted to gain under 4 meV more in the first or 8 meV in the second, and that gain is counted. One that runs out of steps may have up to 50 meV left. The size correction (after Kumagai and Oba) uses a static permittivity of 13.0 to 13.3 by axis.", "The remaining notes are on the crystal's structure and ground state.", "With spin–orbit coupling a gap in r²SCAN+rVV10 is usually too narrow, so it needn't be nearer the real one than the gap without."], "caution": "Some of these results are doubtful; see the notes after them.", "structure": {"cell": {"a": 5.787, "c": 11.729}, "sites": [["Mg", "2a", 0, 0, 0], ["Be", "2c", 0, 0.5, 0.25], ["Sn", "2b", 0, 0, 0.5], ["Sn", "2d", 0, 0.5, 0.75], ["As", "8g", 0.2217, 0.273, 0.1341]], "relaxed_in": "r²SCAN+rVV10", "starting_structure": "a calculated one from the Open Quantum Materials Database"}, "values": {"host_band_gap_eV": 1.27, "stable_charges": [0], "transition_levels": [], "formation_energy_with_fermi_level_at_valence_band_top_eV": {"0": 0.08, "-2": 3.5}, "formation_energy_with_fermi_level_in_mid_gap_eV": 0.08, "growth_for_these_energies": {"favours_the_defect": "most", "chemical_potentials_from_elements_at_0_K_eV": {"Mg": -1.15, "Be": -0.56}, "in_equilibrium_with": ["the phases into which the crystal would decompose, in its place", "solid BeSnAs₂ from the Materials Project", "solid MgSnAs₂ from the Materials Project"]}}, "ground_state": {"method": "r²SCAN+rVV10", "program": "our DFT code", "energy_above_hull_meV_per_atom": 23, "magnetic_order": "none"}, "notes_on_the_results": {"notes": ["Aligned by the mean electrostatic potential, HSE06's valence-band top lies 0.18 eV below r²SCAN+rVV10's, and its conduction-band bottom 0.17 eV above r²SCAN+rVV10's, whose gap is 0.91 eV with the supercell's settings. These values leave out spin–orbit coupling, which narrows the ground state's gap by 0.10 eV. Unless it is said below, a deep level stays put while those edges move, so its depth changes by that edge's shift.", "The defect is neutral at every Fermi level, with no level in the gap. No negative state was found to be stable in the gap (though the crossing (0/−2) lies only 0.45 eV inside the conduction band).", "At a charge of 0, it has 4 As at 2.54 Å, where Be had 4 As at 2.28 Å.", "These energies put the crystal 23 meV per atom above its competing phases of other formulas, which is within the functional's error, so it is taken as level with them, which narrows the chemical potentials' range or fixes them.", "At a charge of −2, where it isn't stable, the last carriers may be the band's own, which only so small a cell holds near the defect. An electron that might trap itself beside it wasn't sought. Only the nearest neighbours are listed, so longer bonds may be left out.", "The remaining notes are on the crystal's structure and ground state.", "At its size, the gap in r²SCAN+rVV10 is typically 20 to 40% too narrow, by our tests, and can be under half the real one."], "on_the_method": {"known_error": "This sort of defect wasn't checked systematically, but donors' levels deeper than 0.1 eV were 0.4 eV from measured ones on average, and anion vacancies' 0.6 eV; formation energies were 0.5 eV off for Schottky and Frenkel pairs, nearly all in halides, and a like calculation of neutral oxygen vacancies was 0.8 eV off."}}, "run_times": {"this_property": ["Our DFT code, r²SCAN single point, 2 runs (8 atoms): 7 s (200 k-points) and 8 s (4×4×4 k-mesh) on 4 vCPUs.", "Our DFT code, r²SCAN single point with band energies, 2 runs (8 atoms, 128 k-points): 10 s (bands at 8 k-points) and 16 s (bands at 97 k-points) on 4 vCPUs.", "Our DFT code, HSE06 single point with band energies (8 atoms, 75 k-points, bands at 2 k-points): 49 s on 16 vCPUs (AMD EPYC).", "Our DFT code, r²SCAN single point with band energies (8 atoms, 5×5×5 k-mesh, bands at 4 k-points): 8 s on 4 vCPUs (Intel Xeon 6975P-C).", "Our DFT code, r²SCAN DFPT Γ-point phonons, permittivity and Born charges with their ground state (8 atoms, 128 k-points, 9×9×9 k-mesh for the density and further k-points of its own for the field's response): 9.2 min on 4 vCPUs (Intel Xeon Platinum 8259CL).", "pydefect, finite-size charge corrections, 14 runs: 2 to 3 s each on 4 vCPUs (AMD EPYC), summing to 37 s.", "Its runs, timed or not, include those on the perfect crystal, and any on an element, but not those behind its hull of competing phases."]}}